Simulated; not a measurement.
{"formula": "SrMgP3O2N5", "space_group": "P2_1/c", "property": "refractive index and optical absorption", "method": {"name": "r²SCAN by independent particles, moved to HSE06's gap, without excitons, local fields, phonons or spin–orbit coupling", "program": "dft", "known_error": "In our tests on 54 crystals with direct gaps over 1.2 eV, it missed the refractive index measured below the gap by 3% on average, while Abbe numbers were about a quarter too high, and absorption near the edge was often only half the measured."}, "notes": ["The remaining notes are on the crystal's structure and ground state.", "The gap in r²SCAN is typically 20 to 30% too narrow, by our tests."], "structure": {"cell": {"a": 6.942, "b": 6.622, "c": 13.954, "beta": 118.42}, "sites": [["Sr", "4e", 0.0188, 0.2457, 0.3935], ["Mg", "4e", 0.4797, 0.0065, 0.115], ["P", "4e", 0.2242, 0.2406, 0.7102], ["P", "4e", 0.2408, 0.7245, 0.9116], ["P", "4e", 0.4366, 0.5172, 0.1195], ["O", "4e", 0.2125, 0.0917, 0.1298], ["O", "4e", 0.2788, 0.55, 0.4502], ["N", "4e", 0.0142, 0.6997, 0.7992], ["N", "4e", 0.2295, 0.5822, 0.0029], ["N", "4e", 0.3243, 0.0239, 0.6971], ["N", "4e", 0.3911, 0.2046, 0.3381], ["N", "4e", 0.4478, 0.6889, 0.8898]], "relaxed_in": "r²SCAN", "starting_structure": "a calculated one from the Materials Project"}, "values": {"refractive_index_at_long_wavelengths": 1.87, "electronic_permittivity": 3.49, "refractive_index_at_589_nm": 1.89, "refractive_index_at_589_nm_by_polarisation": {"along b": 1.88, "at 12° from c": 1.89, "at 16° from a": 1.91}, "birefringence_at_long_wavelengths": 0.025, "birefringence_at_589_nm": 0.028, "abbe_number": 53, "onset_of_direct_absorption_at_1_per_μm_eV": 6.27, "onset_above_band_gap_eV": 0.66, "onset_of_direct_absorption_at_10_per_μm_eV": 6.76, "direct_absorption_at_589_nm_per_μm": 0, "efficiency_of_an_ideal_solar_cell_0.5_μm_thick_by_direct_absorption_percent": 0.0}, "ground_state": {"method": "r²SCAN", "program": "dft", "energy_above_hull_meV_per_atom": 0, "magnetic_order": "none"}, "notes_on_the_results": {"notes": ["Every transition is moved up by 0.85 eV, which makes the least direct gap 5.62 eV, as in HSE06. That is also its band gap.", "The transition across r²SCAN's least direct gap, at Γ, is forbidden or nearly so: its Kane energy 2|p|²/m is under 0.01 eV. The first transition at that point whose mean Kane energy is 1 eV or more lies 0.99 eV higher.", "Direct absorption that is under 1 per μm, but can still matter in a thick piece, begins at the least direct gap of 5.62 eV.", "Some polarisation reaches 1 per μm at 6.18 eV, and at 6.31 eV all of them do, a spread of 0.13 eV. The first polarisation lies at 40° from a and the last at 23° from a, 62° apart.", "Up to 13 eV, the mean ε₂, smoothed, has a peak of 5.1 at 10.2 eV.", "The onsets share the error of HSE06's gap. In our tests on crystals other than halides to which it gave 4 to 6 eV, HSE06 missed 14 measured band gaps by 0.4 eV on average, nearly always too narrow, and 28 edges of absorption by as much, either way."]}, "run_times": {"this_property": ["HSE06 single point with band energies (48 atoms, 8 k-points, bands at 1 k-point): 44 s on 16 vCPUs (AMD EPYC).", "r²SCAN single point with independent-particle optics, 2 runs (48 atoms, 36 k-points): 30 s (1 k-point for the optics, 104 empty bands) and 8.1 min (148 empty bands) on 16 vCPUs (AMD EPYC).", "Together these used 2.5 vCPU-hours."]}}